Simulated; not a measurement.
{"formula": "Nb3CSb", "space_group": "Cmcm", "property": "Bader charges", "method": {"name": "r²SCAN, with Bader's analysis of the density", "program": "our DFT code", "known_error": "In our tests on over 100 crystals, our DFT code's and VASP's mean charges of an element differed by 0.01 e in the median, and by about 0.3 e at most, in perchlorates, where our DFT code's match a calculation with all the electrons."}, "notes": ["A Bader charge is not an oxidation state: in a salt it's usually smaller, and in an alloy it also counts how the atoms share the space.", "Our own script averages the atoms' charges, and gives any maximum of the density on a bond between two like atoms of a non-metal or metalloid to those atoms.", "Electrons between the atoms, as in an electride, count as an atom's unless the density has a maximum there.", "The values leave out spin–orbit coupling."], "structure": {"cell": {"a": 3.397, "b": 11.411, "c": 8.454}, "sites": [["Nb", "4c", 0, 0.0352, 0.25], ["Nb", "8f", 0, 0.3799, 0.049], ["C", "4a", 0, 0, 0], ["Sb", "4c", 0, 0.7396, 0.25]], "relaxed_in": "r²SCAN", "starting_structure": "a calculated one from the Open Quantum Materials Database"}, "values": {"mean_charges_e": {"Nb": 1.03, "C": -1.91, "Sb": -1.19}, "mean_basin_volumes_Å3": {"Nb": 15.0, "C": 11.6, "Sb": 25.3}}, "ground_state": {"method": "r²SCAN", "program": "our DFT code", "energy_above_hull_meV_per_atom": 64, "magnetic_order": "none"}, "run_times": {"this_property": ["Our DFT code, r²SCAN single point with Bader charges (10 atoms, 576 k-points): 50 s on 4 vCPUs (Intel Xeon)."]}}